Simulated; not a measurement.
{"formula": "Mg30ZnNbO32", "space_group": "P4/mmm", "property": "Bader charges", "method": {"name": "r²SCAN, with Bader's analysis of the density", "program": "our DFT code", "known_error": "In our tests on over 100 crystals, our DFT code's and VASP's mean charges of an element differed by 0.01 e in the median, and by about 0.3 e at most, in perchlorates, where our DFT code's match a calculation with all the electrons."}, "notes": ["Sites are numbered by element in the order of the structure's list, and are given only where an element's atoms differ by 0.05 e or more.", "A Bader charge is not an oxidation state: in a salt it's usually smaller, and in an alloy it also counts how the atoms share the space.", "Our own script averages the atoms' charges, and gives any maximum of the density on a bond between two like atoms of a non-metal or metalloid to those atoms.", "The remaining notes are on the crystal's structure and ground state.", "r²SCAN can choose the wrong magnetic order, or give one to a crystal that really has none."], "caution": "The crystal's structure or ground state is in some doubt; see the notes after the results.", "values": {"mean_charges_e": {"Mg": 1.74, "Zn": 1.32, "Nb": 1.38, "O": -1.72}, "charges_of_unlike_sites_e": {"O1": -1.74, "O2": -1.61, "O3": -1.74, "O4": -1.74, "O5": -1.74, "O6": -1.68, "O7": -1.69, "O8": -1.74}, "mean_basin_volumes_Å3": {"Mg": 4.5, "Zn": 8.3, "Nb": 13.7, "O": 14.0}}, "structure": {"cell": {"a": 8.454, "c": 8.448}, "sites": [["Mg", "1a", 0, 0, 0], ["Mg", "1b", 0, 0, 0.5], ["Mg", "2e", 0, 0.5, 0.5], ["Mg", "2f", 0, 0.5, 0], ["Mg", "4j", 0.2499, 0.2499, 0], ["Mg", "4k", 0.248, 0.248, 0.5], ["Mg", "8s", 0.2498, 0, 0.2497], ["Mg", "8t", 0.2477, 0.5, 0.2478], ["Zn", "1c", 0.5, 0.5, 0], ["Nb", "1d", 0.5, 0.5, 0.5], ["O", "2g", 0, 0, 0.2497], ["O", "2h", 0.5, 0.5, 0.2385], ["O", "4i", 0, 0.5, 0.2488], ["O", "4l", 0.2492, 0, 0], ["O", "4m", 0.2483, 0, 0.5], ["O", "4n", 0.2448, 0.5, 0], ["O", "4o", 0.2376, 0.5, 0.5], ["O", "8r", 0.2504, 0.2504, 0.25]], "relaxed_in": "r²SCAN", "starting_structure": "a calculated one from the Materials Project"}, "ground_state": {"method": "r²SCAN", "program": "our DFT code", "energy_above_hull_meV_per_atom": 64, "magnetic_order": "ferromagnetic", "kind_of_order_is_decided_in_this_method": false}, "notes_on_the_results": {"notes": ["The remaining notes are on the crystal's structure and ground state.", "The magnetic order is undecided, since the lowest states are too close to rank with confidence. The spins lie 8.4 Å or more apart and hardly couple, so they would be paramagnetic at all but the lowest temperatures.", "The gap depends on the order: in r²SCAN and on the same k-points, another state, with opposed spins and no net moment, has a gap that is 0.08 eV wider.", "Without a U, the gap in r²SCAN of a compound with moments on an open d shell can be several times too narrow."]}, "run_times": {"this_property": ["Our DFT code, r²SCAN single point with Bader charges (64 atoms, 150 k-points, spin-polarised): 2.0 min on 16 vCPUs (Intel Xeon)."]}}